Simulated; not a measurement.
{"formula": "Sr3ZnCoO6", "space_group": "C2/c", "property": "vacancy", "of": {"defect": "O vacancy", "site": ["O", "8f", 0.0702, 0.3441, 0.0441], "charge": 0}, "method": {"name": "r²SCAN+U (U = 2.3 eV on Co) supercell, relaxed in a fixed cell", "program": "dft", "known_error": ""}, "notes": ["It is in an antiferromagnetic supercell of 88 atoms that repeats every 10.8 Å.", "With a U, the energy of elemental O has a shift that is fitted to measured formation enthalpies.", "In the compound the chemical potential of O is at most its element's, and wherever it is lower, the vacancy costs less by as much.", "Only the neutral defect was calculated, though in a crystal with a gap a charged one may cost less.", "An element's sites are numbered in the order in which the structure lists them.", "The remaining notes are on the crystal's structure and ground state.", "The crystal's structure is within 0.1 Å of space group R-3c.", "In our tests on oxides, the gap in r²SCAN with a U missed measured ones by 0.5 eV on average, and was about as often too wide as too narrow.", "r²SCAN+U can choose the wrong magnetic order, or give one to a crystal that really has none.", "With a U, an order of the d orbitals can distort a crystal far more than it really does."], "caution": "Some of these results are doubtful; see the notes after them.", "structure": {"cell": {"a": 9.02, "b": 9.495, "c": 6.632, "beta": 93.65}, "sites": [["Sr", "4e", 0, 0.1143, 0.25], ["Sr", "8f", 0.1827, 0.4318, 0.3858], ["Zn", "4e", 0, 0.7476, 0.25], ["Co", "4c", 0.25, 0.25, 0], ["O", "8f", 0.0702, 0.3441, 0.0441], ["O", "8f", 0.1321, 0.0929, 0.9143], ["O", "8f", 0.2231, 0.3151, 0.7237]], "relaxed_in": "r²SCAN+U (U = 2.3 eV on Co)", "starting_structure": "a measured one from the Crystallography Open Database"}, "values": {"formation_energy_with_its_atom_put_in_its_element_eV": 2.11, "element_as": "O₂'s fitted energy", "change_of_net_moment_muB": 2.0}, "ground_state": {"method": "r²SCAN+U", "program": "dft", "energy_above_hull_meV_per_atom": 0, "magnetic_order": "antiferromagnetic", "kind_of_order_is_decided_in_this_method": false}, "notes_on_the_results": {"notes": ["Those differ slightly, which adds to the error of any difference between the runs, and can by itself fail a check.", "Of the sites that DFT relaxed, the cheapest is O1.", "Relaxing moves the nearest atoms: 1 Co by 0.03 Å inwards; 1 Zn by 0.19 Å outwards.", "The crystal's gap in r²SCAN+U is 1.66 eV, and the vacancy leaves no level deep in it, and no free electrons or holes. Its filled levels lie up to about 0.2 eV above the valence band, so any electrons that it frees lie there or lower.", "Taken as a simple anion's, the vacancy frees two electrons. A U can hold them on single atoms, so relaxations were started with them on chosen atoms, and with none chosen. In the lowest, they go mainly to 1 Co at 1.9 Å and 1 Co at 4.4 Å from the empty site. The moment within those atoms' spheres is 0.0 to 1.7 μB, against 1.0 in the crystal. Of the three starts, one ended in that state. The start on 1 Co at 1.9 Å and 1 Co at 4.4 Å ended with them on 1 Co at 1.9 Å and 1 Co at 4.4 Å, 0.13 eV higher, and with a net moment of 0.0 μB in the cell against the lowest's 2.0. The start with none chosen ended with them on 1 Co at 1.9 Å and 1 Co at 4.8 Å, 0.03 eV higher, and with a net moment of 0.0 μB in the cell against the lowest's 2.0. Other placements may be lower.", "A learned potential (PET-OMat) gave DFT its first guesses, and found no other low minimum by pushing the atoms around this vacancy. Also relaxed: O2, 0.05 eV higher (its largest move is O's 0.29 Å); O3, 0.06 eV higher (its largest move is O's 0.29 Å).", "The remaining notes are on the crystal's structure and ground state.", "The crystal's relaxation began in space group R-3c with 22 atoms in the primitive cell, and didn't keep that symmetry.", "The magnetic order is undecided, since the lowest states are too close to rank with confidence."]}, "run_times": {"this_property": ["The learned potential PET-OMat, relaxations of a supercell with a vacancy (87 atoms, 3 defect positions): 50 s on 16 vCPUs (Intel Xeon).", "r²SCAN+U relaxation in a fixed cell, 7 runs (4 k-points, spin-polarised): from 2.1 min (87 atoms, 6 steps) to 4.6 min (87 atoms, 10 steps) on 16 vCPUs (AMD EPYC), summing to 23 min.", "r²SCAN+U relaxation in a fixed cell, with its SCF unconverged, 2 runs (87 atoms, 4 k-points, spin-polarised): 26 min (5 steps) and 48 min (12 steps) on 16 vCPUs (AMD EPYC).", "r²SCAN+U relaxation in a fixed cell, 2 runs (87 atoms, 4 k-points, spin-polarised): 57 min (14 steps) and 58 min (11 steps) on 32 vCPUs (AMD EPYC).", "r²SCAN+U relaxation in a fixed cell (87 atoms, 4 k-points, spin-polarised, 6 steps): 26 min on 16 vCPUs (AMD EPYC).", "r²SCAN+U single point (22 atoms, 16 k-points, spin-polarised): 17 s on 4 vCPUs (AMD EPYC).", "r²SCAN+U single point, 5 runs (spin-polarised): from 17 s (22 atoms, 64 k-points) to 6.7 min (87 atoms, 16 k-points) on 16 vCPUs (AMD EPYC), summing to 18 min.", "Together these used 99 vCPU-hours.", "Its runs, timed or not, include those on the perfect crystal, but not any shared ones behind its element's energy."]}}